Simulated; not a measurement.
{"formula": "Be3N2", "space_group": "Ia-3", "property": "phonon spectrum", "method": {"name": "harmonic phonons by finite displacements in r²SCAN", "program": "The DFT code for the forces and phonopy 4.13 for the interpolation, with our own scripts for the force constants and sums", "known_error": "In our tests of r²SCAN on insulators without moments, the highest optical frequency at Γ, without any longitudinal shift, was typically 1.3% from the measured one (91 crystals) and the entropy at 298 K 1.2% (62), with nine in ten within about 6 and 4%, but one soft polar mode was 30% too low."}, "notes": ["The force constants are from frozen waves at 3 distinct wavevectors, on a superlattice that is at least 14 Å across.", "The LO–TO splitting is from Born charges and ε∞ found by perturbation theory with r²SCAN.", "The optical frequencies at Γ are without the shift of the longitudinal modes.", "The sums over the modes are given whether or not the crystal survives to each temperature, and leave out anharmonicity and thermal expansion.", "An instability between the calculated wavevectors could be missed, as could a weak one to a uniform strain.", "The Debye temperature is that of a Debye spectrum with the same mean frequency, and can lie far from the usual one, which rests on the sound waves.", "The dispersion's lines are in the reciprocal axes of the conventional cell, and run from Γ up to the wave that doubles the primitive cell. A point with * is interpolated, which is least sure for the lowest branches, and can make a real mode imaginary. At ζ = 0 the longitudinal modes have their shift for that direction. Only the lowest and the highest modes are listed, and … stands for the rest.", "The remaining notes are on the crystal's structure and ground state.", "The gap in r²SCAN is typically 20 to 30% too narrow, by our tests."], "structure": {"cell": {"a": 8.114}, "sites": [["Be", "48e", 0.1043, 0.1361, 0.6302], ["N", "8a", 0, 0, 0], ["N", "24d", 0.271, 0, 0.25]], "relaxed_in": "r²SCAN", "starting_structure": "a measured one from the Crystallography Open Database"}, "values": {"has_imaginary_modes": false, "highest_frequency_cm-1": 1070, "optical_frequencies_at_gamma_cm-1": [399, 399, 399, 405, 408, 412, 412, 412, 418, 418, 418, 422, 422, 424, 424, 424, 426, 426, 426, 437, 437, 447, 447, 447, 464, 464, 464, 499, 499, 499, 503, 503, 503, 504, 504, 526, 528, 528, 577, 577, 577, 582, 582, 582, 584, 584, 584, 602, 602, 602, 602, 602, 602, 615, 615, 615, 625, 625, 625, 626, 662, 663, 663, 663, 667, 667, 674, 674, 674, 688, 688, 688, 700, 700, 700, 717, 717, 735, 735, 735, 735, 735, 735, 737, 737, 744, 750, 750, 750, 754, 764, 764, 764, 770, 770, 770, 785, 785, 785, 822, 822, 822, 874, 915, 915, 915, 955, 955, 955, 980, 997, 997, 1000, 1000, 1006, 1006, 1006], "highest_longitudinal_frequency_at_gamma_cm-1": 1070, "frequencies_at_zone_boundary_cm-1": {"N": [231, 231, 245, 245, 315, 315, 355, 355, 361, 361, 371, 371, 390, 390, 418, 418, 429, 429, 436, 436, 443, 443, 457, 457, 469, 469, 485, 485, 494, 494, 503, 503, 516, 516, 523, 523, 538, 538, 546, 546, 552, 552, 563, 563, 570, 570, 576, 576, 586, 586, 596, 596, 605, 605, 620, 620, 623, 623, 625, 625, 634, 634, 640, 640, 643, 643, 655, 655, 660, 660, 671, 671, 690, 690, 696, 696, 705, 705, 707, 707, 712, 712, 728, 728, 735, 735, 743, 743, 758, 758, 766, 766, 779, 779, 792, 792, 795, 795, 798, 798, 805, 805, 812, 812, 896, 896, 904, 904, 934, 934, 953, 953, 980, 980, 999, 999, 1028, 1028, 1051, 1051], "H": [307, 307, 310, 310, 310, 310, 328, 328, 328, 328, 328, 329, 370, 370, 370, 397, 397, 397, 413, 413, 471, 471, 471, 477, 477, 477, 495, 495, 495, 503, 503, 503, 505, 505, 505, 530, 530, 530, 531, 531, 531, 543, 543, 574, 574, 574, 575, 575, 587, 593, 610, 610, 610, 613, 620, 620, 620, 621, 621, 621, 630, 630, 631, 631, 631, 635, 669, 669, 669, 677, 677, 690, 690, 690, 698, 698, 698, 710, 710, 710, 726, 734, 734, 735, 735, 735, 737, 742, 742, 742, 793, 793, 793, 797, 797, 797, 804, 804, 808, 808, 819, 819, 819, 846, 876, 876, 876, 903, 914, 914, 914, 917, 917, 917, 1050, 1050, 1050, 1062, 1062, 1062]}, "dispersion_cm-1": {"(ζ, 0, 0)": {"ζ = 0": [0, 0, 0, 399, 399, 399, 405, 408, 412, 412, 412, 418, 418, 419, 422, 422, 424, 424, 426, 426, 426, 429, 437, 437, 447, 447, 447, 464, 464, 464, "…", 980, 997, 997, 1000, 1000, 1006, 1006, 1006, 1070], "ζ = 1/2*": [170, 171, 267, 336, 337, 341, 347, 351, 352, 362, 363, 388, 395, 402, 403, "…", 1026, 1030, 1034, 1041, 1062], "ζ = 1": [307, 307, 310, 310, 310, 310, 328, 328, 328, 328, 328, 329, 370, 370, 370, 397, 397, 397, 413, 413, 471, 471, 471, 477, 477, 477, 495, 495, 495, 503, 503, 503, 505, 505, 505, 530, 530, 530, "…", 903, 914, 914, 914, 917, 917, 917, 1050, 1050, 1050, 1062, 1062, 1062]}, "(ζ, ζ, 0)": {"ζ = 0": [0, 0, 0, 399, 399, 399, 405, 408, 412, 412, 412, 418, 418, 419, 422, 422, 424, 424, 426, 426, 426, 429, 437, 437, 447, 447, 447, 464, 464, 464, "…", 980, 997, 997, 1000, 1000, 1006, 1006, 1006, 1070], "ζ = 1/4*": [119, 123, 192, 331, 348, 351, 354, 378, 380, 385, 391, 397, 397, 414, 417, "…", 999, 1017, 1023, 1028, 1064], "ζ = 1/2": [231, 231, 245, 245, 315, 315, 355, 355, 361, 361, 371, 371, 390, 390, 418, 418, 429, 429, 436, 436, 443, 443, 457, 457, 469, 469, 485, 485, 494, 494, "…", 953, 953, 979, 979, 999, 999, 1028, 1028, 1051, 1051]}, "(ζ, ζ, ζ)": {"ζ = 0": [0, 0, 0, 399, 399, 399, 405, 408, 412, 412, 412, 418, 418, 419, 422, 422, 424, 424, 426, 426, 426, 429, 437, 437, 447, 447, 447, 464, 464, 464, "…", 980, 997, 997, 1000, 1000, 1006, 1006, 1006, 1070], "ζ = 1/2*": [264, 264, 264, 264, 267, 267, 267, 267, 399, 399, 399, 399, 406, 406, 406, 406, 430, 430, 430, 430, 469, 469, 469, 469, 489, 489, 489, 489, 498, 498, 498, 498, 513, 513, 513, 513, 533, 533, 533, 533, 564, 564, 564, 564, 582, 582, 582, 582, 586, 586, 586, 586, 600, 600, 600, 600, 619, 619, 619, 619, "…", 801, 801, 801, 801, 915, 915, 915, 915, 949, 949, 949, 949, 981, 981, 981, 981, 1034, 1034, 1034, 1034], "ζ = 1": [307, 307, 310, 310, 310, 310, 328, 328, 328, 328, 328, 329, 370, 370, 370, 397, 397, 397, 413, 413, 471, 471, 471, 477, 477, 477, 495, 495, 495, 503, 503, 503, 505, 505, 505, 530, 530, 530, "…", 903, 914, 914, 914, 917, 917, 917, 1050, 1050, 1050, 1062, 1062, 1062]}}, "density_of_states": {"bin_width_cm-1": 100, "percent_of_modes": [0, 1, 3, 8, 15, 17, 21, 19, 5, 7, 4]}, "mean_frequency_cm-1": 635, "mean_frequency_by_element_cm-1": {"Be": 637, "N": 632}, "debye_temperature_of_the_mean_frequency_K": 1218, "widest_gap_cm-1": 28, "branch_groups": [{"branches": 104, "range_cm-1": [0, 846], "kinetic_energy_percent": {"Be": 58, "N": 42}}, {"branches": 16, "range_cm-1": [874, 1070], "kinetic_energy_percent": {"Be": 75, "N": 25}}], "zero_point_energy_meV_per_atom": 118.1, "vibrational_free_energy_meV_per_atom": {"50 K": 118, "100 K": 118, "200 K": 117, "298 K": 112, "600 K": 73, "1000 K": -27}, "vibrational_entropy_J_per_K_mol_atoms": {"50 K": 0.0, "100 K": 0.3, "200 K": 2.6, "298 K": 6.4, "600 K": 18.2, "1000 K": 29.4}, "isochoric_heat_capacity_J_per_K_mol_atoms": {"50 K": 0.1, "100 K": 1.1, "200 K": 6.7, "298 K": 12.4, "600 K": 20.4, "1000 K": 23.2}, "isochoric_specific_heat_at_298_K_J_per_g_K": 1.13, "mean_on_site_force_constant_N_per_m": {"Be": 236, "N": 358}, "rms_displacement_along_one_axis_at_298_K_Å": {"Be": 0.065, "N": 0.053}, "rms_displacement_along_one_axis_at_0_K_Å": {"Be": 0.058, "N": 0.046}}, "measured": ["The measured heat capacity is 12.96 J/(K·mol of atoms), corrected for the impurities, at 298.15 K, by adiabatic calorimetry (PMC6696574).", "The measured standard entropy is 6.88 J/(K·mol of atoms), corrected for the impurities, at 298.15 K, by adiabatic calorimetry (PMC6696574).", "A measured heat capacity is at constant pressure, and so tends to lie above one at constant volume. It also includes any share of the spins and of the conduction electrons.", "A measured entropy includes any share of the spins and of the conduction electrons, and what expansion adds, which a value at a fixed volume leaves out.", "Measured: heat capacity 67.2 J/(mol K), or 13.44 J/(K·mol of atoms) (α, Mn2O3 type).", "Measured: heat capacity 64.6 J/(mol K) (298 K).", "Measured: heat capacity 64 J/(mol K) (298 K).", "Measured: standard entropy 8.2 cal/(mol K) (α, 298 K).", "Measured: standard entropy 8.157 cal/(mol K) (298.15 K).", "Measured: standard entropy 34 J/(mol K) (298 K)."], "ground_state": {"method": "r²SCAN", "program": "dft", "energy_above_hull_meV_per_atom": 0, "magnetic_order": "none"}, "notes_on_the_results": {"notes": ["The zone's boundary is listed only where a wave doubles the cell. The softest mode there has 53% of its kinetic energy on N and 47% on Be, and moves the atoms mostly across the wavevector."]}, "run_times": {"this_property": ["r²SCAN single point (40 atoms, 32 k-points): 7 s on 4 vCPUs (AMD EPYC).", "r²SCAN single point, 49 runs: from 7 s (40 atoms, 32 k-points) to 29 s (80 atoms, 16 k-points) on 16 vCPUs, summing to 11 min.", "r²SCAN DFPT permittivity and Born charges with their ground state (40 atoms, 32 k-points, further k-points of its own for the field's response): 10 s on 16 vCPUs (AMD EPYC).", "phonopy, phonon spectrum and thermal properties from given force constants (40 atoms): 7 s on 4 vCPUs (AMD EPYC).", "phonopy, phonon density of states from given force constants (40 atoms): 4 s on 4 vCPUs (AMD EPYC).", "phonopy, phonon dispersion from given force constants (40 atoms): 3 s on 4 vCPUs (AMD EPYC).", "Together these used 3.0 vCPU-hours."]}}